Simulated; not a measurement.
{"formula": "InCr5S8", "space_group": "P1", "property": "magnetic ground state among collinear orders", "method": {"name": "r²SCAN", "program": "dft", "known_error": "On insulators without a U in our tests, it told rightly whether a magnet has a net moment or is an antiferromagnet in 124 of 135, missed measured ordered moments by 0.4 μB on average, and gave an order to 9 of 22 that really have none. Its competing phases and elements may have used any of our builds. Put on one zero, their energies agreed within 0.13 meV per atom in nine of ten, but about one magnetic run in fifty ended in another state."}, "notes": ["The moments are spins alone, and a site's is that within a sphere whose radius is about 0.4 of its atom's shortest bond.", "A label such as Cr4 counts that element's sites, in the structure's order."], "caution": "Some of these results are doubtful; see the notes after them.", "values": {"magnetic_order": "antiferromagnetic", "kind_of_order_is_decided_in_this_method": true, "net_moment_μB_per_formula_unit": 0.0, "site_moments_μB": {"Cr4": [2.6, -2.6], "Cr5": [2.63, -2.63], "Cr1": [2.62, -2.62], "Cr2": [2.62, -2.62], "Cr3": [2.6, -2.6]}}, "structure": {"cell": {"a": 3.415, "b": 8.715, "c": 9.117, "alpha": 75.19, "beta": 79.32, "gamma": 89.78}, "sites": [["In", "1a", 0, 0, 0], ["Cr", "1a", 0.2699, 0.4996, 0.9998], ["Cr", "1a", 0.5504, 0.1656, 0.411], ["Cr", "1a", 0.5953, 0.5172, 0.3166], ["Cr", "1a", 0.9054, 0.482, 0.6835], ["Cr", "1a", 0.9489, 0.8335, 0.589], ["S", "1a", 0.0134, 0.3421, 0.4802], ["S", "1a", 0.086, 0.0107, 0.3397], ["S", "1a", 0.1656, 0.6711, 0.1706], ["S", "1a", 0.3355, 0.3279, 0.8293], ["S", "1a", 0.4127, 0.9886, 0.6603], ["S", "1a", 0.486, 0.657, 0.5198], ["S", "1a", 0.6924, 0.3446, 0.1524], ["S", "1a", 0.8405, 0.6546, 0.8474]], "relaxed_in": "r²SCAN", "starting_structure": "a calculated one from the Materials Project"}, "ground_state": {"method": "r²SCAN", "program": "dft", "energy_above_hull_meV_per_atom": 0}, "notes_on_the_results": {"notes": ["By their coarse meshes of k-points, the list's energies can be several meV off.", "The crystal's structure is within 0.1 Å of space group C2.", "The crystal's relaxation began in space group Cm with 14 atoms in the primitive cell, and didn't keep that symmetry.", "Spins are opposed in all of the Cr4–Cr5 pairs at 2.96 Å and in all of the Cr2–Cr3 pairs at 2.96 Å.", "This is the lowest state found from 54 collinear starts. The list's distances and energies, per Cr, are from rougher runs with fewer k-points, on one structure from earlier in the search, far from the final one. With the two compared states relaxed and with the full k-points, this state lies 15.8 meV per Cr below parallel spins. In rougher runs, whose k-points may differ, another magnetic order lies only 1.4 meV per Cr above the one that is given, and has a gap in r²SCAN that is about 0.4 eV narrower. The list leaves out further states, from −13.2 up.", "A start with parallel spins that is relaxed from this order's structure ends 4.6 meV per Cr above it. So the larger difference holds a change of structure, and isn't only a coupling of the spins.", "Without a U, the gap in r²SCAN of a compound with moments on an open d shell can be several times too narrow."]}}